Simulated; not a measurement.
{"formula": "Mg2VWO6", "space_group": "P2_1/c", "property": "band gap and magnetic moments under pressure", "method": {"name": "r²SCAN+U (U = 1 eV on V and 3 eV on W), from cells of slightly less and more volume with the shape and atoms relaxed, at 0 K", "program": "dft", "known_error": "In our tests of r²SCAN on nine mostly stiff crystals without moments, the gap's dE/d ln V was on average 1.0 eV from the measured one and its dE/dP 7 meV per GPa, though a soft crystal's error per GPa can be many times that, and those tests say nothing of a magnet's slopes."}, "notes": ["The slopes leave out spin–orbit coupling, which can change them.", "The remaining notes are on the crystal's structure and ground state.", "The gap in r²SCAN+U may be too narrow, but a U on Mo or W can also open a gap in a crystal that is really a metal.", "The magnetic orders were compared without spin–orbit coupling, which is strong on W, and can change which is lowest.", "r²SCAN+U can choose the wrong magnetic order, or give one to a crystal that really has none."], "caution": "Some of these results are doubtful; see the notes after them.", "structure": {"cell": {"a": 5.155, "b": 5.27, "c": 9.129, "beta": 124.25}, "sites": [["Mg", "4e", 0.2483, 0.0469, 0.7471], ["V", "2a", 0, 0, 0], ["W", "2d", 0.5, 0, 0.5], ["O", "4e", 0.1083, 0.1841, 0.4338], ["O", "4e", 0.2689, 0.6914, 0.4332], ["O", "4e", 0.3754, 0.0725, 0.2508]], "relaxed_in": "r²SCAN+U (U = 1 eV on V and 3 eV on W)", "starting_structure": "a calculated one from the Alexandria database"}, "values": {"gap_slope_with_pressure_meV_per_GPa": -5.9, "gap_slope_with_log_volume_eV": 1.09, "least_direct_gap_slope_with_log_volume_eV": -0.89, "log_moment_slope_with_log_volume": 0.21, "hydrostatic_bulk_modulus_GPa": 185}, "ground_state": {"method": "r²SCAN+U", "program": "dft", "energy_above_hull_meV_per_atom": 94, "band_gap_eV": 1.16, "band_gap_with_spin_orbit_eV": 1.14, "magnetic_order": "antiferromagnetic"}, "notes_on_the_results": {"notes": ["With 2% less and more volume (steps of 0.02 in ln V), and the shape and atoms relaxed, in the same magnetic order, the pressure changes by +3.85 and −3.56 GPa, which is a bulk modulus of 185 GPa. Each 1% of volume changes a by 0.41%, b by 0.21% and c by 0.41%, and the angles too.", "The r²SCAN+U gap changes by −22 meV when squeezed and by +22 meV when stretched, so dE/d ln V is 1.09 eV and dE/dP is −5.9 meV per GPa.", "The least direct gap changes by +19 meV when squeezed and by −17 meV when stretched, so its dE/d ln V is −0.89 eV and its dE/dP is 4.8 meV per GPa.", "The integral of the spin density's size, which is 0.31 μB per atom, changes by −0.41% when squeezed and by +0.44% when stretched, so d ln m/d ln V is 0.21.", "A slope of under 1 eV in the volume is within the method's error, so even its sign is unsure.", "The remaining notes are on the crystal's structure and ground state.", "Another structure of this formula, one from the Materials Project in space group R3, lies 17 meV per atom below the crystal.", "The lowest calculated mixture of competing phases rests on the fitted energy of W, with which that metal's compounds are usually off by 0.1 eV for each of its atoms, and seldom by over 0.3. Alloys and other metal-rich compounds of W are left out in r²SCAN+U, and one of them might lower the mixture."]}, "run_times": {"this_property": ["r²SCAN+U relaxation in a fixed cell, 9 runs (20 atoms, 200 k-points, spin-polarised): from 32 s (2 steps) to 2.5 min (5 steps) on 16 vCPUs, summing to 12 min.", "r²SCAN+U single point with band energies, 3 runs (20 atoms, 200 k-points, bands at 82 k-points, spin-polarised): 24 to 76 s each on 16 vCPUs, summing to 2.1 min.", "Together these used 3.6 vCPU-hours."]}}